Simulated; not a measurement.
{"material": "amorphous SiO₂/largely crystalline HfO₂ with an oxide layer of 75% C and 25% Dy", "family": "dipole layers between amorphous silica and largely crystalline hafnia", "design": {"dopant": "Dy", "codopant": "C", "share": 75}, "added_cations_1e14_per_cm2": {"C": 5.44, "Dy": 1.81}, "method": "Learned potentials made this structure. NEP89 quenched the two films, and PET-MAD relaxed them, and then, with every mass set to 25 u, melted the middle of the stack at 5000 K, held it at 3200 K for 4.5 ps, cooled it to 1400 K in 9 ps and then to 100 K, and relaxed it. r²SCAN in our DFT code at 500 eV (PAW, Γ point, dipole correction) then relaxed it for up to 12 steps, towards 0.12 eV/Å. Atoms tagged 0 stayed where the potentials put them, and those tagged 2 moved as one body. The undoped stacks' and crystalline oxides' values were calculated beforehand in our DFT code, with the same PAW files. A threshold shift is the vacuum step of a blank, which is the same stack with a layer of HfO₂, less this stack's. The learned potential is poor for open 4f shells, so it melted Y in place of Dy, and only the DFT relaxation tells the two apart. There Dy is trivalent, with its 4f electrons held in the core, so their levels are left out of the gap. In trials with C alone, no chain of bonds joined the silica to the hafnia in 12 of 16 cells. The shift of such a cell is that of two separate faces with the oxide between them, and not of a bonded gate stack. About half of the carbon was free CO₂.", "check_against_measurements": "This method missed its check: for six elements, differences between mean shifts were 0.32 V off, where 0.25 was allowed and predicting no change gives 0.44. That supports a large change's direction, and not its size. The other quantities are unchecked. No measured shift was compared for C. Measured with Dy alone, in other stacks: about −0.25 V from a 1 nm cap, of which an unknown share reached the interface (Van Elshocht et al., Journal of Vacuum Science and Technology B 27, 209, 2009).", "limits": "There is no silicon channel, gate metal or fixed charge, and the layer was put at the interface by hand. The potentials have no explicit long-range electrostatics. PET-MAD's energies favour large dipoles more than r²SCAN's do, so it probably exaggerates differences between layers. The slab's free faces can set its gap. The melt's height is fixed by an assumed volume for each oxide, which the added thickness mostly repeats.", "note": "This is one small glass. Its step scatters from glass to glass by 0.6 to 1.2 V, depending on the layer, so only the mean of many is a prediction. A state's shares are as our DFT code divides it among the atoms, and another division would give other shares.", "caution": "Some of these results are doubtful; see the notes after them.", "zero_of_the_shifts": "The blank only adds HfO₂ to HfO₂, which should shift nothing, yet its vacuum step lies 0.26 ± 0.05 V from that of the stack with no layer, for an unknown cause. So the zero of these shifts is unsure by about that much, and those from the blank were mostly more negative than the measured ones.", "r2SCAN": {"vacuum_step_hafnia_less_silica_eV": -1.353, "slab_gap_eV": 4.402, "highest_filled_state_shares": {"O": 0.95, "Si": 0.0, "Hf": 0.03, "C": 0.01, "Dy": 0.01}, "lowest_empty_state_shares": {"O": 0.4, "Si": 0.0, "Hf": 0.59, "C": 0.0, "Dy": 0.0}, "threshold_shift_V": -0.469, "largest_force_left_eV_per_angstrom": 0.487, "dopants": {"C": {"effective_coordination_number": 2.31, "oxygen_bond_angstrom": 1.202, "share_of_its_oxygens_on_Si": 0.0, "share_of_its_oxygens_on_Hf": 0.29}, "Dy": {"effective_coordination_number": 5.15, "oxygen_bond_angstrom": 2.266, "share_of_its_oxygens_on_Si": 0.2, "share_of_its_oxygens_on_Hf": 0.4}}, "Si_O_Si_bridges": 47, "oxygens_on_one_Si": 2, "O_O_bonds": 0}, "structure_from_the_learned_potentials": {"cell_angstrom": [10.5, 10.5, 30.0], "elements": "O O Si O O O O O O Si Si Si Si O O Si O Si O O O Si Si O O Si O O Si O O O O Si O Si Si O O Si O O O O O O O O Si O O O Si O O O O Si Si Si Si O Si Si O O O O O Si O O Hf O O Hf O Hf Hf O O O Hf Hf O O Hf O Hf O Hf O O O Hf O Hf O O O O O Hf O O O O O O O O O O O O O O O O Hf O O Hf Hf O O O Hf O O Hf Hf O O O Hf O O Hf Hf O Hf Hf Hf O O O C C C O O C O O O Dy O O O O O Dy C O O C", "tags": "11001001010010001110111011101010100111100110100101100101011000010011101021212121212121112222221211111221222211121111211111121122221122221221212211111111111111111111111", "positions_angstrom": [[4.717, 0.405, 15.797], [4.468, 8.501, 9.877], [0.344, 5.976, 6.18], [9.718, 9.804, 5.368], [4.47, 2.755, 10.688], [4.152, 6.838, 7.866], [7.251, 0.693, 5.252], [8.167, 2.838, 12.128], [0.529, 8.757, 7.487], [7.165, 9.895, 11.305], [0.458, 9.596, 8.859], [3.5, 6.407, 6.439], [5.606, 5.615, 11.635], [6.832, 5.11, 6.73], [0.654, 3.058, 7.911], [5.507, 4.121, 6.598], [6.963, 10.34, 9.751], [9.536, 8.328, 11.063], [7.809, 5.844, 9.016], [6.113, 8.684, 7.872], [1.219, 2.428, 10.465], [5.411, 3.624, 9.682], [8.446, 5.712, 10.507], [4.323, 5.068, 5.983], [0.3, 8.756, 12.015], [1.736, 9.371, 11.49], [2.628, 2.816, 12.606], [5.189, 3.599, 8.106], [0.316, 2.074, 9.182], [5.562, 2.706, 5.726], [7.256, 5.636, 11.633], [8.28, 10.356, 7.456], [8.19, 0.348, 12.108], [6.818, 10.139, 8.139], [4.544, 0.043, 5.336], [1.401, 1.916, 12.006], [4.261, 2.993, 12.32], [5.667, 9.635, 11.912], [9.639, 9.175, 9.683], [5.759, 1.071, 5.889], [3.595, 9.379, 7.487], [5.111, 7.08, 12.048], [6.935, 3.107, 9.862], [9.48, 6.137, 7.109], [5.156, 2.094, 13.273], [8.721, 3.647, 7.46], [3.735, 7.748, 5.477], [1.693, 9.236, 9.868], [0.486, 8.895, 5.853], [9.282, 1.914, 9.731], [9.632, 6.744, 10.831], [1.92, 6.02, 6.657], [4.563, 8.34, 8.291], [9.265, 4.33, 10.425], [1.916, 9.595, 5.408], [5.214, 5.179, 10.129], [0.292, 7.362, 5.283], [4.581, 8.492, 11.481], [8.379, 2.985, 10.535], [8.717, 0.44, 5.984], [3.476, 9.358, 5.858], [0.119, 4.393, 5.701], [10.071, 3.192, 6.695], [8.815, 1.6, 12.963], [9.642, 1.796, 5.983], [0.574, 0.648, 8.483], [3.07, 8.647, 12.057], [1.905, 0.388, 11.967], [4.851, 4.544, 12.607], [8.234, 5.179, 7.597], [7.978, 8.488, 11.482], [5.866, 0.78, 7.486], [6.609, 5.853, 23.221], [8.449, 2.83, 19.055], [4.86, 6.966, 22.93], [6.455, 6.671, 19.402], [6.608, 4.48, 24.693], [4.832, 4.035, 20.63], [1.362, 3.189, 24.321], [1.238, 0.27, 19.15], [3.111, 4.48, 24.692], [6.582, 5.578, 21.102], [8.361, 8.439, 24.317], [2.954, 1.598, 19.296], [1.363, 9.694, 22.734], [9.912, 8.314, 20.46], [8.373, 4.218, 20.602], [10.105, 3.039, 20.916], [3.109, 5.853, 23.218], [3.11, 9.73, 24.693], [10.11, 0.606, 23.217], [10.11, 4.482, 24.694], [3.111, 2.039, 24.748], [6.611, 7.289, 24.746], [1.344, 9.386, 20.547], [1.362, 4.444, 22.737], [10.252, 6.725, 19.251], [10.148, 5.598, 21.033], [6.643, 3.094, 20.775], [1.548, 6.025, 13.685], [4.771, 7.913, 19.011], [8.359, 4.444, 22.738], [8.361, 3.189, 24.321], [6.616, 0.356, 21.082], [10.11, 2.041, 24.745], [3.11, 7.289, 24.743], [4.86, 1.718, 22.93], [10.11, 7.292, 24.745], [10.077, 0.331, 21.1], [1.455, 7.958, 19.047], [6.752, 1.48, 17.175], [8.359, 9.694, 22.733], [10.244, 2.014, 16.954], [1.296, 2.769, 19.06], [5.358, 10.466, 18.927], [3.208, 0.286, 20.889], [8.36, 6.969, 22.929], [3.089, 5.567, 21.082], [6.744, 8.28, 20.608], [6.676, 1.657, 19.22], [3.122, 8.278, 20.887], [4.799, 2.553, 19.138], [10.088, 1.609, 19.437], [6.61, 0.603, 23.22], [0.319, 4.098, 16.12], [3.045, 3.03, 20.861], [10.11, 9.732, 24.687], [1.362, 8.439, 24.317], [4.86, 9.691, 22.736], [1.362, 1.721, 22.93], [8.319, 9.592, 20.686], [1.34, 4.156, 20.628], [4.861, 4.442, 22.735], [6.611, 2.039, 24.746], [6.611, 9.73, 24.692], [4.861, 8.437, 24.319], [1.378, 5.485, 19.073], [8.36, 1.72, 22.929], [3.11, 0.604, 23.221], [3.099, 6.796, 19.481], [1.36, 6.969, 22.928], [4.901, 9.401, 20.559], [10.109, 5.854, 23.221], [4.861, 3.188, 24.319], [3.308, 5.882, 16.79], [1.573, 8.049, 14.816], [9.043, 6.086, 14.113], [1.555, 7.043, 14.24], [8.364, 8.1, 17.11], [3.996, 1.349, 16.381], [8.228, 1.582, 14.435], [4.845, 5.408, 19.124], [8.409, 5.234, 14.546], [5.341, 5.036, 16.07], [7.24, 7.838, 17.796], [10.462, 1.838, 12.812], [6.279, 2.315, 15.059], [4.16, 2.542, 16.036], [7.767, 4.38, 15.018], [8.332, 5.738, 19.173], [8.224, 8.922, 16.18], [9.458, 7.559, 17.47], [6.262, 9.921, 17.035], [0.044, 3.057, 16.53], [3.181, 1.004, 17.313], [8.402, 0.222, 19.058], [4.316, 5.429, 16.434]]}, "structure_after_r2SCAN": {"cell_angstrom": [10.5, 10.5, 30.0], "elements": "O O Si O O O O O O Si Si Si Si O O Si O Si O O O Si Si O O Si O O Si O O O O Si O Si Si O O Si O O O O O O O O Si O O O Si O O O O Si Si Si Si O Si Si O O O O O Si O O Hf O O Hf O Hf Hf O O O Hf Hf O O Hf O Hf O Hf O O O Hf O Hf O O O O O Hf O O O O O O O O O O O O O O O O Hf O O Hf Hf O O O Hf O O Hf Hf O O O Hf O O Hf Hf O Hf Hf Hf O O O C C C O O C O O O Dy O O O O O Dy C O O C", "tags": "11001001010010001110111011101010100111100110100101100101011000010011101021212121212121112222221211111221222211121111211111121122221122221221212211111111111111111111111", "positions_angstrom": [[5.271, 0.455, 15.632], [4.48, 8.49, 9.88], [0.344, 5.976, 6.18], [9.718, 9.804, 5.368], [4.442, 2.788, 10.638], [4.152, 6.838, 7.866], [7.251, 0.693, 5.252], [8.258, 2.855, 12.174], [0.529, 8.757, 7.487], [7.168, 9.895, 11.295], [0.458, 9.596, 8.859], [3.5, 6.407, 6.439], [5.64, 5.62, 11.631], [6.832, 5.11, 6.73], [0.654, 3.058, 7.911], [5.507, 4.121, 6.598], [6.953, 10.331, 9.748], [9.551, 8.35, 11.066], [7.815, 5.849, 9.016], [6.113, 8.684, 7.872], [1.243, 2.429, 10.457], [5.428, 3.644, 9.674], [8.468, 5.732, 10.496], [4.323, 5.068, 5.983], [0.313, 8.792, 12.015], [1.761, 9.362, 11.472], [2.676, 2.807, 12.6], [5.189, 3.599, 8.106], [0.331, 2.075, 9.18], [5.562, 2.706, 5.726], [7.29, 5.654, 11.64], [8.28, 10.356, 7.456], [8.217, 0.379, 12.028], [6.818, 10.139, 8.139], [4.544, 0.043, 5.336], [1.464, 1.902, 11.982], [4.297, 2.98, 12.273], [5.682, 9.628, 11.923], [9.636, 9.201, 9.69], [5.759, 1.071, 5.889], [3.595, 9.379, 7.487], [5.134, 7.077, 12.055], [6.941, 3.115, 9.925], [9.48, 6.137, 7.109], [5.24, 2.039, 13.134], [8.721, 3.647, 7.46], [3.735, 7.748, 5.477], [1.694, 9.211, 9.856], [0.486, 8.895, 5.853], [9.301, 1.935, 9.748], [9.652, 6.771, 10.808], [1.92, 6.02, 6.657], [4.563, 8.34, 8.291], [9.279, 4.349, 10.432], [1.916, 9.595, 5.408], [5.249, 5.199, 10.125], [0.292, 7.362, 5.283], [4.598, 8.486, 11.48], [8.404, 3.001, 10.56], [8.717, 0.44, 5.984], [3.476, 9.358, 5.858], [0.119, 4.393, 5.701], [10.071, 3.192, 6.695], [8.891, 1.555, 12.933], [9.642, 1.796, 5.983], [0.574, 0.648, 8.483], [3.082, 8.622, 12.049], [1.985, 0.383, 11.912], [4.922, 4.517, 12.601], [8.234, 5.179, 7.597], [8.001, 8.507, 11.516], [5.866, 0.78, 7.486], [7.029, 5.915, 22.925], [8.882, 2.92, 18.797], [5.28, 7.028, 22.634], [6.905, 6.772, 19.106], [7.028, 4.542, 24.397], [5.221, 4.129, 20.328], [1.781, 3.251, 24.025], [1.64, 0.343, 18.911], [3.531, 4.542, 24.396], [6.994, 5.673, 20.801], [8.78, 8.502, 24.02], [3.316, 1.677, 19.01], [1.782, 9.757, 22.438], [10.314, 8.396, 20.144], [8.789, 4.303, 20.318], [10.524, 3.111, 20.649], [3.529, 5.915, 22.922], [3.529, 9.792, 24.397], [10.53, 0.668, 22.921], [10.53, 4.545, 24.397], [3.53, 2.101, 24.451], [7.03, 7.351, 24.45], [1.761, 9.44, 20.265], [1.781, 4.506, 22.441], [10.68, 6.793, 18.965], [10.568, 5.675, 20.742], [7.047, 3.205, 20.492], [2.044, 6.529, 14.165], [5.216, 7.983, 18.77], [8.778, 4.506, 22.442], [8.78, 3.251, 24.024], [7.042, 0.439, 20.799], [10.53, 2.103, 24.449], [3.529, 7.351, 24.447], [5.28, 1.78, 22.634], [10.53, 7.354, 24.448], [10.449, 0.405, 20.806], [1.872, 8.036, 18.774], [7.151, 1.863, 16.943], [8.778, 9.756, 22.437], [10.466, 1.566, 16.74], [1.661, 2.842, 18.72], [5.977, 10.492, 18.566], [3.667, 0.37, 20.566], [8.779, 7.031, 22.633], [3.522, 5.64, 20.778], [7.18, 8.348, 20.348], [7.068, 1.789, 18.952], [3.547, 8.37, 20.591], [5.171, 2.609, 18.893], [10.49, 1.678, 19.164], [7.029, 0.666, 22.924], [-0.11, 3.546, 15.521], [3.417, 3.11, 20.561], [10.529, 9.794, 24.39], [1.781, 8.502, 24.021], [5.279, 9.753, 22.44], [1.781, 1.783, 22.634], [8.724, 9.677, 20.377], [1.737, 4.228, 20.322], [5.281, 4.504, 22.439], [7.031, 2.101, 24.45], [7.03, 9.792, 24.396], [5.28, 8.499, 24.023], [1.795, 5.558, 18.777], [8.78, 1.782, 22.633], [3.529, 0.666, 22.925], [3.529, 6.898, 19.194], [1.779, 7.031, 22.632], [5.36, 9.507, 20.216], [10.529, 5.917, 22.925], [5.281, 3.25, 24.023], [3.647, 6.351, 16.7], [1.9, 8.694, 14.987], [9.61, 5.747, 13.667], [1.963, 7.616, 14.567], [8.886, 8.133, 16.809], [4.421, 1.27, 16.219], [8.3, 1.457, 14.412], [5.298, 5.476, 18.804], [8.732, 5.15, 14.1], [5.36, 5.092, 15.749], [7.795, 8.038, 17.576], [10.53, 1.781, 12.797], [6.414, 2.574, 14.832], [4.435, 2.5, 15.913], [7.832, 4.585, 14.59], [8.758, 5.804, 18.883], [8.795, 8.9, 15.821], [9.953, 7.515, 17.131], [7.097, 10.247, 16.673], [-0.1, 2.552, 16.105], [3.628, 0.826, 17.123], [8.786, 0.292, 18.705], [4.496, 5.693, 16.237]]}, "notes_on_the_results": {"known_limit": "Where our DFT code holds a lanthanide's 4f shell in the core, it uses pslibrary's PAW files with an added f projector. That projector was set by agreement with VASP, so a repeat in VASP isn't wholly independent. "}, "run_times": ["melt and quench of 2 cells with the learned potential PET-MAD, 64 runs (167 atoms): 2,157 to 5,094 s each on 4 vCPUs (AMD EPYC, Intel Xeon).", "r²SCAN relaxation in our DFT code, 122 runs (167 atoms): 182 to 1,385 s each on 16 vCPUs (AMD EPYC, Intel Xeon).", "HSE06 single point in our DFT code, 4 runs (167 atoms): 470 to 719 s each on 16 vCPUs (AMD EPYC).", "r²SCAN relaxation in our DFT code (167 atoms): 643 s on 16 vCPUs (AMD EPYC)."]}